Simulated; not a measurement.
{"formula": "AgGa2AsSe2", "space_group": "I-4m2", "property": "point defect", "of": {"defect": "F on Se's site"}, "method": {"name": "HSE06 supercell at one k-point, with the atoms held where r²SCAN+rVV10 left them after a search in PBEsol, and corrected for its size", "program": "VASP 6.6.1, with our DFT code for the band gap and the permittivities, and pydefect 0.10.1 for the correction", "known_error": "Twenty donors' levels were 0.13 eV from measured ones on average, but the eight deeper than 0.1 eV were 0.3 off and the worst 1.2."}, "notes": ["Charges from +1 to −1 were calculated, in a supercell of 54 atoms whose images lie 11.9 Å apart. There, at one mean-value k-point, away from Γ, VASP relaxed eleven defect structures with PBEsol, and then, with r²SCAN+rVV10, the best at each charge that the defect held. A relaxation stops, often at its first step in the second functional, once it is predicted to gain under 4 meV more in the first or 8 meV in the second, and that gain is counted. One that runs out of steps may have up to 50 meV left. The size correction (after Kumagai and Oba) uses a static permittivity of 9.8 to 11.4 by axis, from our DFT code's perturbation theory with r²SCAN. That functional gives this crystal a direct gap of only 0.40 eV, so the permittivity is a rough one, from a coarse k-mesh that avoids the points of high symmetry.", "Only the nearest neighbours are listed, so longer bonds may be left out.", "The remaining notes are on the crystal's structure and ground state.", "r²SCAN+rVV10 puts Cu's and Ag's filled d levels too high, so such a compound's gap is typically 0.6 to 1.1 eV too narrow, and can close."], "structure": {"cell": {"a": 3.963, "c": 18.236}, "sites": [["Ag", "2a", 0, 0, 0], ["Ga", "4e", 0, 0, 0.3273], ["As", "2c", 0, 0.5, 0.25], ["Se", "4f", 0, 0.5, 0.5946]], "relaxed_in": "r²SCAN+rVV10", "starting_structure": "a calculated one, made by putting other elements into a structure from the Materials Project or the Crystallography Open Database and relaxing it with the learned potential PET-OMat"}, "values": {"host_band_gap_eV": 0.92}, "ground_state": {"method": "r²SCAN+rVV10", "program": "our DFT code", "energy_above_hull_meV_per_atom": 24, "magnetic_order": "none"}, "notes_on_the_results": {"notes": ["VASP then ran HSE06 on three of the defect's structures and on the perfect cell, with the atoms held. Those are the states that were stable in r²SCAN or might become so, and the hybrid hasn't tested any other charge. The valence-band top is the perfect cell's highest level, moved by r²SCAN's step from its k-point to the true top, and the gap of 0.9 eV is HSE06's by our DFT code.", "As the Fermi level rises through the gap, the defect's charge goes from +1 to −1. (+1/−1) lies 0.70 eV above the valence-band top and 0.21 eV below the conduction-band bottom. It takes more than one electron at once (negative U), and there the charge 0 lies 0.20 eV higher by a hydrogen-like estimate.", "Counting from the valence-band top, the study from r²SCAN+rVV10's energies, in the same gap, has (+1/−1) at 0.41 eV.", "At a charge of +1, it has 2 Ga at 2.02 Å, where Se had 2 Ga at 2.44 Å and 2 Ag at 2.63 Å (of which 2 Ag are now 3.72 to 3.87 Å away), and lies 0.9 Å off the site. At a charge of −1, it has 1 Ga at 1.82 Å and 2 Ag at 2.60 to 2.73 Å, where Se had 2 Ga at 2.44 Å and 2 Ag at 2.63 Å (of which 1 Ga is now 2.81 Å away), and lies 0.9 Å off the site, and 2 Ag atoms have moved 1.2 Å off their sites."]}, "run_times": {"this_property": ["Our DFT code, r²SCAN single point, 2 runs (6 atoms): 11 s (256 k-points) and 16 s (64 k-points) on 4 vCPUs.", "Our DFT code, r²SCAN single point with band energies, 4 runs (6 atoms): from 9 s (243 k-points, bands at 3 k-points) to 15 s (243 k-points, bands at 87 k-points) on 4 vCPUs, summing to 43 s.", "Our DFT code, HSE06 single point, 2 runs (6 atoms, 147 k-points): 32 to 40 s each on 16 vCPUs (AMD EPYC).", "Our DFT code, r²SCAN DFPT permittivity and Born charges with their ground state (6 atoms, 64 k-points): 4.3 min on 4 vCPUs (AMD EPYC).", "Our DFT code, r²SCAN DFPT Γ-point phonons with their ground state (6 atoms, 64 k-points): 12 min on 4 vCPUs (AMD EPYC).", "pydefect, finite-size charge corrections, 12 runs: 2 to 4 s each on 4 vCPUs (AMD EPYC), summing to 38 s.", "Its runs, timed or not, include those on the perfect crystal, and the semilocal search for the defect's structures."]}}